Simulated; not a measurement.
{"formula": "Ba8P5H", "space_group": "I-4", "property": "refractive index and optical absorption", "method": {"name": "r²SCAN+rVV10 by independent particles, moved to HSE06's gap, without excitons, local fields, phonons or spin–orbit coupling", "program": "dft", "known_error": "In our tests on 54 crystals with direct gaps over 1.2 eV, it missed the refractive index measured below the gap by 3% on average, while Abbe numbers were about a quarter too high, and absorption near the edge was often only half the measured."}, "notes": ["The onsets share the error of HSE06's gap. In our tests on 150 semiconductors to which it gave 1 to 4 eV, HSE06 missed the measured gap by 0.3 eV on average, and was up to about 1 eV too narrow in ionic ones.", "The remaining notes are on the crystal's structure and ground state.", "The gap in r²SCAN+rVV10 is typically 20 to 30% too narrow, by our tests."], "caution": "Some of these results are doubtful; see the notes after them.", "structure": {"cell": {"a": 9.679, "c": 9.707}, "sites": [["Ba", "8g", 0.0679, 0.3132, 0.9336], ["Ba", "8g", 0.0727, 0.1783, 0.3065], ["P", "2a", 0, 0, 0], ["P", "8g", 0.1279, 0.2461, 0.6234], ["H", "2c", 0, 0.5, 0.25]], "relaxed_in": "r²SCAN+rVV10", "starting_structure": "a calculated one, made by putting other elements into a structure from the Materials Project or the Crystallography Open Database and relaxing it with the learned potential PET-OMat"}, "values": {"refractive_index_at_long_wavelengths": 2.79, "electronic_permittivity": 7.79, "refractive_index_at_589_nm": 3.71, "refractive_index_at_589_nm_by_polarisation": {"across c": 3.56, "along c": 4.0}, "birefringence_at_long_wavelengths": 0.12, "birefringence_at_589_nm": 0.441, "abbe_number": null, "onset_of_direct_absorption_at_1_per_μm_eV": 1.95, "onset_above_band_gap_eV": 0.04, "onset_of_direct_absorption_at_10_per_μm_eV": 2.17, "direct_absorption_at_589_nm_per_μm": 6.6, "efficiency_of_an_ideal_solar_cell_0.5_μm_thick_by_direct_absorption_percent": 23.2}, "ground_state": {"method": "r²SCAN+rVV10", "program": "dft", "energy_above_hull_meV_per_atom": 7, "magnetic_order": "none"}, "notes_on_the_results": {"notes": ["Every transition is moved up by 0.39 eV, which makes the least direct gap 1.94 eV, as in HSE06. The band gap in HSE06 is 1.91 eV, and without phonons nothing is absorbed between the two.", "The transition across r²SCAN+rVV10's least direct gap, at Γ, is weak: its Kane energy 2|p|²/m is 0.64 eV, as a mean over polarisations (0.00 across c and 1.9 along c). That is summed over the 2 transitions within about 0.03 eV of the lowest. The first transition at that point whose mean Kane energy is 1 eV or more lies 0.06 eV higher.", "The polarisations' onsets lie close together: their spread, from where one reaches 1 per μm to where all do, is 0.02 eV.", "Up to 9 eV, the mean ε₂, smoothed by 0.1 eV, has peaks of 9.6 at 2.6 eV and 8.9 at 5.1 eV.", "Light of 589 nm lies above the direct gap, so the index there is the real part of a complex one, which we haven't tested and which can change fast with the wavelength. The mean index rises by 0.1903 from 656 to 486 nm, for an Abbe number of 14.3, which doesn't count, since the crystal absorbs at or near those wavelengths.", "Sunlight (AM1.5G) offers 16.8 mA/cm² above the band gap of 1.91 eV, of which a film 500 nm thick on a mirror, with no reflection at its front, absorbs 15.7. With only the radiative loss of a perfect absorber with that gap, a film's efficiency would be 23.2%."]}, "run_times": {"this_property": ["HSE06 single point with band energies (14 atoms, 3×3×3 k-mesh, bands at 6 k-points): 20 s on 16 vCPUs (AMD EPYC).", "r²SCAN+rVV10 single point with independent-particle optics (14 atoms, 32 k-points, 172 bands, k·p interpolation between the k-points): 70 s on 4 vCPUs (AMD EPYC).", "r²SCAN+rVV10 single point with independent-particle optics (14 atoms, 32 k-points, 1 k-point for the optics, 68 empty bands): 37 s on 4 vCPUs (Intel Xeon).", "Together these used 12 vCPU-minutes."]}}